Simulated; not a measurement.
{"formula": "CaRhGaGe2", "space_group": "I-4m2", "property": "plasma frequency and Fermi velocity", "method": {"name": "r²SCAN", "program": "The DFT code and BoltzTraP2 26.3.1", "known_error": "In our tests on 28 metals, its plasma frequencies missed the measured ones by 13% in the median and were mostly too high, most of all in the magnets Fe and FeSn, at 1.7 and 2.6 times the measured."}, "notes": ["BoltzTraP2 interpolated the bands from 210 irreducible k-points. The sums over the Fermi surface are at 300 K, without spin–orbit coupling. The plasma frequency is Drude's, unscreened. All electrons are taken to have one mean free path λ, which isn't calculated. Correlations that make electrons heavier are left out."], "structure": {"cell": {"a": 4.094, "c": 10.882}, "sites": [["Ca", "2a", 0, 0, 0], ["Rh", "2c", 0, 0.5, 0.25], ["Ga", "2d", 0, 0.5, 0.75], ["Ge", "4e", 0, 0, 0.3844]], "relaxed_in": "r²SCAN", "starting_structure": "a calculated one from the Alexandria database"}, "values": {"plasma_frequency_eV": 4.01, "rms_fermi_velocity_1e5_m_per_s": 6.16, "resistivity_times_mean_free_path_1e-16_ohm_m2": 19.9, "lowest_plasma_frequency_eV": 3.23, "highest_plasma_frequency_eV": 4.35, "resistivity_times_mean_free_path_along_best_axis_1e-16_ohm_m2": 17.0, "resistivity_times_mean_free_path_along_worst_axis_1e-16_ohm_m2": 30.3}, "ground_state": {"method": "r²SCAN", "program": "dft", "energy_above_hull_meV_per_atom": 101, "magnetic_order": "none"}, "notes_on_the_results": {"notes": ["The plasma frequency is 4.35 eV in the ab plane and 3.23 along c, with a root mean square of 4.01. On their own k-mesh, these sums have 0.30 states per eV and atom at the Fermi level.", "The resistivity times λ is 17.0 × 10⁻¹⁶ Ω m² in the ab plane and 30.3 along c, with a harmonic mean of 19.9."]}, "run_times": {"this_property": ["r²SCAN single point with band energies, 3 runs (5 atoms, 512 k-points): from 7 s (bands at 89 k-points) to 22 s (bands at 320 k-points) on 4 vCPUs (AMD EPYC), summing to 45 s.", "BoltzTraP2, band interpolation and Boltzmann transport, 2 runs (5 atoms, 3 bands): 5 s (89 irreducible k-points) and 5 s (210 irreducible k-points) on 4 vCPUs (Intel Xeon).", "Together these used 3.7 vCPU-minutes."]}}